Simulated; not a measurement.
{"fragment": "MoBr4", "formula": "MoBr4", "covered_by": "O*, 12 in the cell, or 10.7 a nm²", "face": "Mo(110)", "about": "Part of a network of reactions for the thermal atomic layer deposition of Mo on itself. The slab was cut from the crystal at rev-vdW-DF2's lattice (a = 3.149 Å), and is 6.7 Å thick, with its lowest 50% of atoms held. In rev-vdW-DF2's tests of this slab with Cl, CO and an adatom, a finer k-mesh than the energies' moved an energy of adsorption by up to 0.03 eV (1.5%), a wider cell (where the site was the same) by 0.02 eV (0.8%), and more held layers by 0.02 eV (0.9%), where the percentages are of those energies' mean size. ", "method": "Plane-wave PAW DFT in our DFT code. rev-vdW-DF2 made the structures and vibrations, from starts that learned potentials proposed, and r²SCAN+rVV10, optB88-vdW and RPBE are single points on those structures. optB88-vdW is close kin to rev-vdW-DF2, so their agreement shows little. RPBE has no dispersion, so it binds large fragments too weakly, to the slab and to each other. A star marks what is adsorbed. Energies are electronic, with no zero-point energy unless they say so. PET-MAD ran with D3 dispersion. The slab is Mo64, with its lowest 32 atoms held, in a cell of 1.12 nm² by 25 Å, with a dipole correction. Its k-mesh is 2×2 shifted for structures and 3×3 for energies, which are extrapolated from a Gaussian smearing of 0.2 eV. Each energy had a search for lower electronic states. rev-vdW-DF2's also tested for a magnet, and the other methods have spin only where it found one. In a bond or a structure the slab's atoms are marked (s) and the layer's (l), and z is from the slab's highest atom under the layer alone. Atoms count as bonded within 1.22 times the sum of their covalent radii plus 0.1 Å, and hollows of different stacking aren't told apart. Wavenumbers are with the slab held still, so by the reduced mass the stretch of a bond to one of its atoms is too low, by up to about half where that atom is much the lighter. The layer is held still too, so the stretch of a heavy atom's bond to one of its light atoms can be several times too low. The layer's copies are spectators, and whatever the equation names is added to them. Every structure has that same count, which stay whole on the slab but are arranged anew, and its energy is taken against the layer alone, as its own search arranged it, which needn't be the lowest way. What is added can squeeze the spectators into the rest of a small cell, which can cost more than on a wide face at this coverage. Only a metal atom that is added, bare or in a complex, may bond to spectators, and not if one of its ligands is their like. Any other bond to one counts as another species, and so as another step. Whether such a layer would form, or last at a process's temperature, isn't tested here.", "the_layer_alone_in_rev-vdW-DF2": {"copies_by_their_bonds": {"O to 3 Mo": 11, "O to 4 Mo": 1}}, "known_errors": ["Against 9 binding energies of H, O and small molecules on Ru, Rh and Ir, derived from measurements, the mean absolute error was 0.33 eV (29% of the mean size) in rev-vdW-DF2, 0.49 (43%) in r²SCAN+rVV10, 0.33 (29%) in optB88-vdW and 0.29 (25%) in RPBE. In rev-vdW-DF2, all of them were too strong. RPBE's error is mostly that of NH₃ and two alkanes, which it binds too weakly or not at all. In rev-vdW-DF2, 7 differences between them of over 0.2 eV (0.61 on average) were 25% off, and 100% had the right sign. So rev-vdW-DF2 missed our pass mark (0.2 eV and 25%, with differences under 50% off and 85% right in sign). Trends between faces are barely tested. No measured case had a halogen, a precursor or a large ligand, or was on Mo or a compound.", "In all 26 whole reactions that were checked against tabulated enthalpies (of metal halides, carbonyls and RuO₄), all four methods put the way from the gaseous precursor to the film too far uphill, by a mean 1.6 to 1.9 eV a molecule (47% to 57% of the mean size). Their spread doesn't show this error, and how it's shared among the steps is unknown.", "That check is of clean faces. Among spectators only two values were checked, water's binding among O on Ru and CO's barrier to burning among O on Rh (with 0.44 of a layer, against the measured 0.5), and the mean absolute error was 0.18 eV (20% of the mean size) in rev-vdW-DF2, 0.33 (37%) in r²SCAN+rVV10, 0.18 (21%) in optB88-vdW and 0.27 (30%) in RPBE. These are too few for a pass.", "A lower arrangement may exist. A fragment that is no step's reactant has seldom had such a start.", "Of 161 random states and tops on covered faces, a search twice as long from another seed found one lower by over 0.1 eV for 29 (18%), by 1.12 eV at most, and only a higher one for 25. It found one for 1 of the 2 that had none.", "In 14 random cases with no spin in the narrower cells, VASP's r²SCAN+rVV10 gave the saddles' heights over their two ends within 0.008 eV of this program's on average (1.0% of their mean size), and 0.04 eV at worst."], "search": "The learned potential PET-MAD relaxed 56 starts, and then 32 changes to the lowest. The starts brought the free molecule down onto the layer or into a hole in it, or took its poses from the clean face, so a lower form may lie behind a barrier. One more had DFT's state on the clean face, held while the spectators settled. Some were set aside, as it broke up (13 starts); two spectators came within bonding distance (4 starts); one of the slab's atoms left its site (2 starts). Another learned potential relaxed the lowest again. DFT relaxed 7 of the proposed structures.", "reaction": "MoBr4(g) → MoBr4*", "its_energy_eV": {"covered": {"rev-vdW-DF2": -3.15, "r²SCAN+rVV10": -3.26, "optB88-vdW": -2.92, "RPBE": -0.48, "range": "2.78 eV, 113% of their mean size (0.34 eV without RPBE)", "signs": "agree"}, "clean": {"rev-vdW-DF2": -6.38, "r²SCAN+rVV10": -6.63, "optB88-vdW": -6.23, "RPBE": -4.08}}, "rise_from_the_clean_face_eV": {"rev-vdW-DF2": 3.23, "r²SCAN+rVV10": 3.36, "optB88-vdW": 3.31, "RPBE": 3.6, "range": "0.37 eV, 11% of their mean size (0.13 eV without RPBE)", "signs": "agree"}, "entrance": "PET-MAD pressed the molecule through the layer onto the slab and lifted it off in several ways, and DFT relaxed only the highest point of the lowest one or two, with the height of its centre held and springs that keep its bonds from stretching far, which can raise it. A point whose layer then moved by over 0.8 Å is passed over, so the easiest way in may be lower. It lay 3.7 Å from the slab, and at -0.49 eV against the free molecule in rev-vdW-DF2. So no clear barrier over the gas was seen, but the potential may hide one further in. The layer moved by up to 0.5 Å in that relaxation, so a point further in may lie higher.", "in_rev-vdW-DF2": {"bonded": "Mo to 4 Mo; Br to 3 Mo (×3); Mo to a spectator's O", "bonded_on_the_clean_face": "Mo to 3 Mo; Br to 3 Mo (×3); Br to 2 Mo", "bonds_to_the_slab_Å": {"Mo1–Mo(s)": [2.67, 2.68, 2.68, 3.08], "Br2–Mo(s)": [2.76, 3.01, 3.16], "Br4–Mo(s)": [2.7, 2.75, 2.79], "Br5–Mo(s)": [2.62, 2.72, 2.73]}, "own_bonds_Å": {"Mo1–Br2": 2.55, "Mo1–Br3": 2.48, "Mo1–Br4": 2.91}, "bader_charge_e": -0.37, "bader_charges_e": {"Mo1": 1.05, "Br2": -0.32, "Br3": -0.43, "Br4": -0.34, "Br5": -0.32}, "work_function_eV": {"the_layer_alone": 5.94, "with_it": 5.85}, "wavenumbers_cm-1": "40 57 89 100 107 119 124 131 141 145 150 156 194 233 293", "to_the_nearest_spectators_Å": ["Mo1–O(l) 1.98", "Br4–O(l) 2.83", "Br2–O(l) 2.91"], "structure_Å": "Mo1 0.00 0.00 1.92; Br2 -0.24 2.50 2.33; Br3 0.43 -0.24 4.35; Br4 1.19 -2.65 2.07; Br5 3.26 -0.03 2.10; Mo(s) -0.97 -1.24 -0.23; Mo(s) -1.82 1.36 -0.16; Mo(s) 1.69 -0.87 0.04; Mo(s) 0.93 1.61 -0.01; Mo(s) -0.01 4.18 -0.16; Mo(s) -0.10 -3.75 -0.14; Mo(s) 2.64 -3.57 -0.01; Mo(s) 4.51 -1.03 0.03; Mo(s) 3.64 1.56 -0.10; O(l) -1.88 -0.16 1.30; O(l) -1.43 -2.82 1.02; O(l) 2.39 2.55 1.07"}, "doubts": ["Some of these results are doubtful; see the notes after them."], "notes_on_the_results": {"doubts": ["On PET-MAD 13 of 56 starts of MoBr4* broke up, so it may split where it reaches the slab, as most of those starts put it in a ready hole in the layer. Its state is only the lowest that stayed whole.", "In rev-vdW-DF2 4 of 6 starts of MoBr4* on the clean face didn't stay as they were. The lowest of those became Mo* + 4 Br*, 1.16 eV below the given state, which may be short-lived.", "On PET-MAD 110 of 112 starts of MoBr4* on the clean face broke up, so it may split as it lands. Its state is only the lowest that stayed whole."]}, "run_times": ["a search for a fragment's layers with the learned potential PET-MAD (89 atoms): 1,288 s on 16 vCPUs (AMD EPYC).", "anneals by molecular dynamics, and relaxations with a learned potential, and not DFT (76 atoms): 125 s on one shared H100.", "relaxations with a learned potential, and not DFT, 2 runs (76 to 81 atoms): 2 s each on one shared H100.", "rev-vdW-DF2 relaxation of a slab in our DFT code, 12 runs (76 to 81 atoms): 40 to 398 s each on 16 vCPUs (AMD EPYC, Intel Xeon).", "rev-vdW-DF2 single point on a slab in our DFT code, with a search for lower electronic states, 8 runs (76 to 81 atoms): 20 to 740 s each on 16 vCPUs (AMD EPYC, Intel Xeon).", "a search for a fragment's poses with the learned potential PET-MAD (69 atoms): 486 s on 16 vCPUs (AMD EPYC).", "a search for a fragment's poses among spectators with the learned potential PET-MAD (81 atoms): 457 s on 16 vCPUs (Intel Xeon).", "a search for spectators' places around a held fragment with the learned potential PET-MAD (81 atoms): 149 s on 16 vCPUs (AMD EPYC).", "r²SCAN+rVV10 single point on a slab in our DFT code, with a search for lower electronic states, 4 runs (76 to 81 atoms): 150 to 639 s each on 16 vCPUs (AMD EPYC, Intel Xeon).", "optB88-vdW single point on a slab in our DFT code, with a search for lower electronic states, 4 runs (76 to 81 atoms): 59 to 580 s each on 16 vCPUs (AMD EPYC, Intel Xeon).", "RPBE single point on a slab in our DFT code, with a search for lower electronic states, 4 runs (76 to 81 atoms): 35 to 491 s each on 16 vCPUs (AMD EPYC, Intel Xeon).", "rev-vdW-DF2 force constants of an adsorbate by finite differences in our DFT code (81 atoms): 453 s on 16 vCPUs (AMD EPYC).", "rev-vdW-DF2 relaxation with a molecule's height held in our DFT code, with the learned potential PET-MAD choosing the steps, 2 runs (81 atoms): 395 to 895 s each on 16 vCPUs (AMD EPYC, Intel Xeon)."]}